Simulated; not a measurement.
{"formula": "ScNb2Pt9", "space_group": "P4/mmm", "property": "relaxed structure and formation energy", "method": {"name": "r²SCAN", "program": "our DFT code", "known_error": "On alloys and other crystals with few anions or none in our tests, it missed measured formation enthalpies by 0.05 eV per atom and volumes by 1.5% on average. Its competing phases and elements may have used any of our builds. Put on one zero, their energies agreed within 0.13 meV per atom in nine of ten, but about one magnetic run in fifty ended in another state."}, "notes": ["A learned potential took the relaxation's first steps, and DFT finished it. No distortion of lower symmetry was looked for, except any that an order of spins or orbitals brings, so the crystal may be unstable against one.", "The values with spin–orbit coupling rest on a further run, with no atom moved. All the others leave it out. In our tests on six compounds, our DFT code and VASP differed by 0.01 eV per atom on average in the coupling's effect on the formation energy.", "The hull is built from a list of measured and predicted phases of these elements, in the same method. Most of those were relaxed by a learned potential and then loosely by DFT, which in a few left the potential's cell as it was.", "In our tests the cohesive energies of 22 transition metals missed by 0.4 eV per atom on average, and a compound carries its elements' errors in proportion.", "The states at the Fermi level are averaged over about 0.1 eV.", "A label such as Pt1 counts that element's sites, in the structure's order.", "The formation energy is relative to hcp Sc (ferromagnetic in r²SCAN, unlike the real metal; the moments lower that metal by about 40 meV per Sc atom), bcc Nb and fcc Pt.", "Our list of phases has no other structure of this formula, so none was compared."], "structure": {"cell": {"a": 3.966, "c": 11.996}, "sites": [["Sc", "1a", 0, 0, 0], ["Nb", "2g", 0, 0, 0.3301], ["Pt", "1c", 0.5, 0.5, 0], ["Pt", "2e", 0, 0.5, 0.5], ["Pt", "2h", 0.5, 0.5, 0.3359], ["Pt", "4i", 0, 0.5, 0.1708]], "relaxed_in": "r²SCAN", "before_relaxation": {"source": "a calculated one from the Alexandria database", "space_group": "P4/mmm", "cell": {"a": 4, "c": 12.063}, "sites": [["Sc", "1a", 0, 0, 0], ["Nb", "2g", 0, 0, 0.3302], ["Pt", "1c", 0.5, 0.5, 0], ["Pt", "2e", 0, 0.5, 0.5], ["Pt", "2h", 0.5, 0.5, 0.3358], ["Pt", "4i", 0, 0.5, 0.1708]]}}, "values": {"formation_energy_eV_per_atom": -0.799, "energy_above_hull_meV_per_atom": 56, "cohesive_energy_eV_per_atom": 6.47, "band_gap_eV": 0.0, "states_at_fermi_level_per_eV_per_atom": 0.63, "unenhanced_sommerfeld_coefficient_mJ_per_K2_per_mol_of_atoms": 1.49, "density_g_per_cm3": 17.49, "volume_Å3_per_atom": 15.72, "magnetic_order": "none", "list_of_orders": [{"order": "parallel spins (0.2 μB on Nb)", "energy_meV_per_magnetic_atom": -1.7}, {"order": "parallel spins (0.1 μB on Nb)", "energy_meV_per_magnetic_atom": -1.5}, {"order": "no moments", "energy_meV_per_magnetic_atom": 0}], "formation_energy_with_spin_orbit_eV_per_atom": -0.776, "band_gap_with_spin_orbit_eV": 0.0, "states_at_fermi_level_with_spin_orbit_per_eV_per_atom": 0.67, "dimensions_of_bonding": 3, "is_polar": false, "nearest_neighbours_Å": {"Nb–Pt": 2.75, "Pt–Pt": 2.79, "Sc–Pt": 2.8}, "neighbours": {"Sc": "12 Pt (4 at 2.80 and 8 at 2.85 Å) [cuboctahedron]", "Nb": "12 Pt (4 at 2.75, 4 at 2.81 and 4 at 2.84 Å) [cuboctahedron]", "Pt1": "4 Sc at 2.80 Å and 8 Pt at 2.85 Å [cuboctahedron]", "Pt2": "8 Pt (4 at 2.79 and 4 at 2.80 Å) and 4 Nb at 2.84 Å [cuboctahedron]", "Pt3": "8 Pt (4 at 2.79 and 4 at 2.80 Å) and 4 Nb at 2.81 Å [cuboctahedron]", "Pt4": "2 Nb at 2.75 Å, 8 Pt (6 at 2.80 and 2 at 2.85 Å) and 2 Sc at 2.85 Å [cuboctahedron]"}, "shortest_distances_of_other_pairs_Å": {"Sc–Nb": 3.96, "Sc–Sc": 3.97, "Nb–Nb": 3.97}, "lowest_mixture_of_other_formulas": [{"formula": "NbPt3", "space_group": "Pmmn", "share_of_atoms": 0.667, "formation_energy_eV_per_atom": -0.724, "structure_is_from": "the Materials Project"}, {"formula": "ScPt3", "space_group": "Pm-3m", "share_of_atoms": 0.333, "formation_energy_eV_per_atom": -1.119, "structure_is_from": "the Materials Project"}], "energy_above_that_mixture_meV_per_atom": 56}, "notes_on_the_results": {"notes": ["No state is clearly lower than this one, of those found from 14 collinear starts. The list's distances and energies, per Nb, are from rougher runs with fewer k-points, on the structure relaxed from parallel spins. With the two compared states relaxed and with the full k-points, the lowest of them lies 0.2 meV per Nb below this state, which is too little to count."]}, "run_times": {"relaxation_and_ground_state": ["The learned potential PET-MAD, first guess at the structure, which DFT may not use (12 atoms): 16 s on 4 vCPUs (AMD EPYC).", "Our DFT code, r²SCAN single point, 11 runs (12 atoms): from 15 s (196 k-points, light settings) to 2.6 min (243 k-points, spin-polarised, light settings) on 4 vCPUs (Intel Xeon), summing to 7.0 min.", "Our DFT code, r²SCAN single point, 13 runs (spin-polarised): from 23 s (24 atoms, 100 k-points, light settings) to 2.1 min (24 atoms, 300 k-points) on 16 vCPUs, summing to 15 min.", "Our DFT code, r²SCAN relaxation (12 atoms, 196 k-points, 5 steps): 5 s on 16 vCPUs (AMD EPYC).", "Our DFT code, r²SCAN single point with band energies (12 atoms, 256 k-points, bands at 126 k-points): 15 s on 16 vCPUs (Intel Xeon).", "Our DFT code, r²SCAN single point with density of states (12 atoms, 150 k-points, 1,200-point k-mesh for the density of states): 23 s on 16 vCPUs (Intel Xeon).", "Our DFT code, r²SCAN+SOC single point with density of states (12 atoms, 150 k-points, 1,200-point k-mesh for the density of states): 43 s on 16 vCPUs (Intel Xeon).", "Together these used 5.0 vCPU-hours."]}}